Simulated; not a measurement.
{"formula": "Th3As4", "space_group": "I-43d", "property": "electric field gradients and quadrupole couplings", "method": {"name": "r²SCAN+rVV10", "program": "dft", "known_error": "In our tests on 74 crystals, 83 quadrupole couplings of various elements lay typically 10% from the measured ones, and within 25% four times in five, though small ones can be far off."}, "notes": ["The gradients are for atoms at rest. Vzz is the tensor's principal value of largest size. A coupling is the size of eQVzz/h, for the isotope's tabulated quadrupole moment Q (Stone, IAEA, INDC(NDS)-0833, 2021).", "Spin–orbit coupling is left out, which can move the gradients at and beside Th. In our tests it moved some heavy elements' by next to nothing, and Bi's in Bi₂Se₃ by over half.", "We haven't compared a gradient at Th with measurement, so the known error doesn't cover it.", "The remaining notes are on the crystal's structure and ground state.", "With spin–orbit coupling a gap in r²SCAN+rVV10 is usually too narrow, so it needn't be nearer the real one than the gap without."], "caution": "The crystal's structure or ground state is in some doubt; see the notes after the results.", "values": {"sites": {"Th": {"Vzz_1e21_V_per_m2": 3.4, "asymmetry": 0.0, "isotope": "229Th", "quadrupole_coupling_size_MHz": 256, "highest_NQR_line_MHz": 76.8}, "As": {"Vzz_1e21_V_per_m2": -1.07, "asymmetry": 0.0, "Vzz_axis": "along ⟨111⟩", "isotope": "75As", "quadrupole_coupling_size_MHz": 8.05, "highest_NQR_line_MHz": 4.03}}}, "structure": {"cell": {"a": 8.872}, "sites": [["Th", "12a", 0.375, 0, 0.25], ["As", "16c", 0.0782, 0.0782, 0.0782]], "relaxed_in": "r²SCAN+rVV10", "starting_structure": "a calculated one from the Materials Project"}, "ground_state": {"method": "r²SCAN+rVV10", "program": "dft", "energy_above_hull_meV_per_atom": 0, "magnetic_order": "none"}, "notes_on_the_results": {"notes": ["Among the atoms of As, Vzz lies along 4 different directions.", "By Löwdin's projections, As's p orbital along the axis of Vzz holds 1.27 electrons, and the two across it 1.26 each on average. These counts move charge from anions to cations, so they compare only between sites with like neighbours, and to about 0.03 electron. In our tests an imbalance of under 0.2 electron followed the gradient poorly.", "The remaining notes are on the crystal's structure and ground state.", "At its size, the gap in r²SCAN+rVV10 is typically 20 to 40% too narrow, by our tests, and can be under half the real one."]}, "run_times": {"this_property": ["r²SCAN+rVV10 single point with electric field gradients (14 atoms, 5×5×5 k-mesh): 24 s on 4 vCPUs (AMD EPYC).", "r²SCAN+rVV10 single point (14 atoms, 5×5×5 k-mesh): 34 s on 4 vCPUs (AMD EPYC).", "Together these used 3.9 vCPU-minutes."]}}